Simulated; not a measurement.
{"material": "GaN with La on 33.3% of the cation sites, as a (0001) film at -2% biaxial strain", "series": ["GaN with 16 X on cation sites, in a cell of 48 formula units, as a film at -2% strain: the element X changes", "GaN with n La on cation sites, in a cell of 48 formula units, as a film at -2% strain: the number n changes", "GaN with 16 La on cation sites, in a cell of 48 formula units, as a film: the strain changes"], "method": "Plane-wave PAW DFT in our DFT code, with static nuclei, in a neutral periodic cell of 48 formula units, Ga32La16N48. Structures were searched with the learned potential PET-MAD, which also proposed the steps, and relaxed on r²SCAN+rVV10's forces at the k-point (¼, ¼, ¼). Values in r²SCAN, PBEsol and LDA are each relaxed again in that functional, on its own lattice, and HSE06's are single points on the r²SCAN+rVV10 structures. Energies, gaps and charges are taken on four k-points that include Γ, after a search for lower electronic states, which also tries spin in the main method, and in the others if the gap is narrow. A gap is between the last filled and the first empty level there, a defect's included. The smooth cutoff is centred at 570 eV, or 510 eV in HSE06. The film is a bulk cell with no surfaces, whose plane is held at this strain from the same composition's stress-free wurtzite phase (positive is tensile). Its height is free. The cations are in one fixed quasi-random arrangement. Coordinations are Hoppe's effective ones, with their weighted bond lengths. The layered structure is the wurtzite's own cell, relaxed with each column's mean buckling held at zero, so it needn't be a minimum. Two cells' levels are lined up by the mean electrostatic potential at their N atoms. There is no vibrational, surface or interface energy.", "known_errors": ["The checks against measurements give mean differences, for r²SCAN+rVV10 unless another method is named. Our marks were set beforehand. A value's is in brackets, and changes between compositions or stresses have to be within 50% of their size, with 80% going the right way.", "The lattice constant a, against AlScN and GaScN films: 0.8% off on 13 values (mark 1%); the changes are 31% off; 9 of 9 go the right way. This met our marks.", "The ratio c/a, against AlScN, AlBN, GaScN and ZnMgO films: 0.9% off on 20 values (mark 1.5%); the changes are 33% off; 12 of 12 go the right way. This met our marks.", "The HSE06 gap, against AlScN, AlBN, AlYN and ZnMgO films: 12% off on 13 values (mark 10%); the changes are 39% off; 7 of 8 go the right way. This missed our marks.", "The dopant's share past which rock salt is lower than wurtzite, against where it first appears in films: 33% off on 4 values (mark 25%). This missed our marks. It's 49% against 35 to 40% in AlScN, 37% against 58% in ZnMgO, and 19% against 30% in AlCrN.", "Other dopants weren't checked, nor the effects of vacancies or strain.", "VASP's r²SCAN+rVV10 differs by 1% on 7 energies (of 339 meV per formula unit on average).", "In undoped crystals, on 33 energies (of 350 meV per formula unit on average), the differences from the RPA are 3% for r²SCAN+rVV10, 5% for r²SCAN, 9% for PBEsol, 6% for LDA and 4% for HSE06.", "A doped cell's stress-free phases are searched twice, the second time harder. So a lower form may remain.", "Another quasi-random arrangement of the dopants changed 36 energies between phases by 5% on average, and 27 meV per formula unit at most."], "changes": {"from": "GaN with La on 33.3% of the cation sites, as a (0001) film at 0% biaxial strain", "the wurtzite phase's gap, in eV": {"r²SCAN+rVV10": 0.06, "r²SCAN": 0.05, "PBEsol": 0.05, "LDA": 0.07, "HSE06": 0.06, "methods_agree_on_the_sign": "yes"}, "the wurtzite phase's last filled and first empty levels, in eV": {"HSE06": [0.01, 0.06]}}, "phases": {"wurtzite": {"search": "PET-MAD relaxed 17 starts, of which 17 kept this phase, and r²SCAN+rVV10 refined 1.", "r²SCAN+rVV10": {"a_A": 3.363, "c_A": 5.623, "c_over_a": 1.672, "mean_u": 0.3719, "least_and_most_buckling_of_a_column_A": [0.35, 0.96], "volume_per_cation_site_A3": 27.53, "by_element": {"Ga": {"coordination": 3.9, "bond_A": 1.968, "bader_charge_e": 1.59}, "La": {"coordination": 4.1, "bond_A": 2.371, "bader_charge_e": 1.82}, "N": {"coordination": 3.1, "bond_A": 2.005, "bader_charge_e": -1.67}}, "mean_stress_in_the_plane_GPa": -3.9}, "r²SCAN": {"a_A": 3.376, "c_A": 5.635}, "PBEsol": {"a_A": 3.362, "c_A": 5.609}, "LDA": {"a_A": 3.327, "c_A": 5.566}, "gap_eV": {"r²SCAN+rVV10": 1.56, "r²SCAN": 1.57, "PBEsol": 1.17, "LDA": 1.27, "HSE06": 2.35}}, "layered hexagonal (held flat)": {"not_found": "In r²SCAN+rVV10 it distorted past our own limit of 0.40 Å rms. It ended 0.79 Å rms from that lattice's sites. That end lies at +270.4 meV per formula unit from the wurtzite phase."}}, "r²SCAN+rVV10_structure_of_the_wurtzite_phase": {"cell_A": [[10.088, 0.0, 0.0], [0.0, 11.649, 0.0], [0.0, 0.0, 11.245]], "fractional_positions": {"Ga": "0.9957 0.0251 0.9804; 0.1673 0.2468 0.9944; 0.9979 0.1523 0.2279; 0.9987 0.0182 0.4973; 0.1453 0.2609 0.5002; 0.9866 0.1699 0.7394; 0.1568 0.4107 0.7518; 0.9999 0.6755 0.2826; 0.1658 0.9329 0.2714; 0.9914 0.5025 0.5239; 0.9867 0.6683 0.7553; 0.1546 0.9150 0.7528; 0.3320 0.1713 0.2584; 0.5029 0.4060 0.2497; 0.5286 0.2526 0.4684; 0.3169 0.4965 0.0165; 0.4868 0.7480 0.9922; 0.5291 0.9201 0.2570; 0.5241 0.7477 0.5044; 0.5068 0.9024 0.7348; 0.8201 0.2460 0.9638; 0.6813 0.1504 0.2576; 0.6917 0.9903 0.4916; 0.8390 0.2493 0.5044; 0.6713 0.1514 0.7147; 0.8318 0.4151 0.7352; 0.6340 0.5080 0.9838; 0.8556 0.9203 0.2596; 0.6906 0.5059 0.5079; 0.8380 0.7534 0.5151; 0.6725 0.6701 0.7339; 0.8427 0.9237 0.7351", "La": "0.1395 0.3989 0.2567; 0.9671 0.4829 0.9936; 0.1084 0.7721 0.0298; 0.1713 0.7681 0.5079; 0.3320 0.9931 0.0219; 0.5155 0.2724 0.0232; 0.3705 0.0223 0.4846; 0.3181 0.1564 0.7427; 0.5324 0.3862 0.7528; 0.3582 0.6723 0.2366; 0.3515 0.4758 0.4984; 0.3445 0.6559 0.7787; 0.6648 0.0122 0.9941; 0.8040 0.3938 0.2674; 0.7870 0.7658 0.9917; 0.6927 0.6655 0.2582", "N": "0.0095 0.9958 0.1757; 0.1670 0.2127 0.1667; 0.9924 0.1770 0.4217; 0.1362 0.4214 0.4594; 0.0006 0.0097 0.6766; 0.1302 0.2587 0.6747; 0.9955 0.1841 0.9204; 0.1736 0.4061 0.9386; 0.9647 0.5307 0.2042; 0.1600 0.7663 0.2500; 0.9803 0.6575 0.4564; 0.1577 0.9601 0.4363; 0.9957 0.5014 0.7065; 0.1454 0.7520 0.7252; 0.9610 0.6618 0.9239; 0.1464 0.9471 0.9211; 0.3508 0.0014 0.2413; 0.5128 0.2345 0.2292; 0.3249 0.2273 0.4237; 0.5644 0.4110 0.4138; 0.3285 0.9592 0.6857; 0.5117 0.2117 0.6351; 0.3320 0.1763 0.9479; 0.4676 0.4446 0.9389; 0.3393 0.4662 0.1921; 0.5391 0.7866 0.1522; 0.3660 0.6723 0.4502; 0.5483 0.8968 0.4263; 0.3228 0.4699 0.7015; 0.5231 0.7507 0.6734; 0.3139 0.6681 0.0028; 0.5039 0.8915 0.9066; 0.6902 0.9965 0.2099; 0.8307 0.2199 0.1506; 0.6887 0.1584 0.4319; 0.8422 0.4133 0.4737; 0.6743 0.9901 0.6709; 0.8278 0.2476 0.6780; 0.6619 0.1785 0.8858; 0.7724 0.4029 0.9075; 0.6378 0.4875 0.1546; 0.8734 0.7695 0.1947; 0.6851 0.6659 0.4632; 0.8547 0.9151 0.4417; 0.6879 0.5136 0.6770; 0.8355 0.7579 0.6927; 0.6193 0.6538 0.9062; 0.8528 0.9413 0.9081"}}, "run_times": ["one phase's search with PET-MAD, and its r²SCAN+rVV10 relaxations in our DFT code (96 atoms): 248 s on 4 vCPUs (AMD EPYC).", "one phase's search with PET-MAD, and its r²SCAN+rVV10 relaxations in our DFT code (96 atoms): 198 s on 8 vCPUs (AMD EPYC).", "one phase's r²SCAN+rVV10 relaxations in our DFT code as a clamped film, with starts and steps from PET-MAD (96 atoms): 230 s on 8 vCPUs (AMD EPYC).", "relaxations in our DFT code, with steps from PET-MAD, with no result as it ran out of memory: 461 s on 8 vCPUs (Intel Xeon).", "one route's r²SCAN+rVV10 relaxations and elastic bands in our DFT code, with starts and steps from PET-MAD (96 atoms): 1,114 s on 16 vCPUs (Intel Xeon).", "r²SCAN+rVV10 single points in our DFT code, with a search for lower electronic states and Bader charges (96 atoms): 1,186 s on 8 vCPUs (Intel Xeon).", "the phases, bands and saddle relaxed again in r²SCAN, in our DFT code, with steps from PET-MAD (96 atoms): 238 s on 8 vCPUs (AMD EPYC).", "r²SCAN single points in our DFT code, with a search for lower electronic states (96 atoms): 35 s on 8 vCPUs (AMD EPYC).", "the phases, bands and saddle relaxed again in PBEsol, in our DFT code, with steps from PET-MAD (96 atoms): 172 s on 8 vCPUs (AMD EPYC).", "PBEsol single points in our DFT code, with a search for lower electronic states (96 atoms): 29 s on 8 vCPUs (Intel Xeon).", "the phases, bands and saddle relaxed again in LDA, in our DFT code, with steps from PET-MAD (96 atoms): 194 s on 8 vCPUs (AMD EPYC).", "LDA single points in our DFT code, with a search for lower electronic states (96 atoms): 23 s on 8 vCPUs (Intel Xeon).", "HSE06 single points in our DFT code, with a search for lower electronic states (96 atoms): 294 s on 16 vCPUs (AMD EPYC)."]}